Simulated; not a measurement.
{"formula": "BaSrMn2O6", "space_group": "P6_3/mmc", "property": "infrared spectrum", "method": {"name": "r²SCAN+U (U = 1.7 eV on Mn), from the harmonic vibrations at Γ and the Born charges, with those charges from Berry phases, and with the electronic permittivity in HSE06", "program": "dft", "known_error": "In our tests of r²SCAN on 200 measured infrared and Raman lines of 41 crystals, half of the frequencies were within 1.6% and nine in ten within 7%, soft ones worst, but no intensity was compared with a measurement; none of those tests was on a magnet."}, "notes": ["In our tests HSE06's electronic permittivity was 5% below the measured one in MnO, and 7 to 25% below PBEsol+U's in four oxides.", "Only a few kinds of bond are examined in naming a mode's motion, so it may also stretch others.", "The lines are at their harmonic, transverse frequencies. Stability away from Γ wasn't calculated. Intensities are areas, averaged over directions and for a mole of the formula as it's written. A relative one has the largest as 100, and is null where symmetry forbids the line. Brackets give the direction of the field that is absorbed. Only the main shares of the kinetic energy are given.", "The remaining notes are on the crystal's structure and ground state.", "In our tests on oxides, the gap in r²SCAN with a U missed measured ones by 0.5 eV on average, and was about as often too wide as too narrow.", "r²SCAN+U can choose the wrong magnetic order, or give one to a crystal that really has none."], "structure": {"cell": {"a": 5.566, "c": 9.108}, "sites": [["Ba", "2a", 0, 0, 0], ["Sr", "2c", "1/3", "2/3", 0.25], ["Mn", "4f", "1/3", "2/3", 0.6122], ["O", "6g", 0.5, 0, 0], ["O", "6h", 0.8146, 0.6292, 0.25]], "relaxed_in": "r²SCAN+U (U = 1.7 eV on Mn)", "starting_structure": "a calculated one from the Materials Project"}, "values": {"infrared_active_lines": 12, "strongest_line_cm-1": 535, "its_intensity_km_per_mol": 4120, "total_intensity_km_per_mol": 11894, "highest_polar_longitudinal_frequency_cm-1": 773, "lines": [{"frequency_cm-1": 40, "symmetry": "E2u", "relative_intensity": null, "raman_active": false, "kinetic_energy": "O 51%, Ba 32%, Mn 17%"}, {"frequency_cm-1": 87, "symmetry": "A2u (∥ c)", "relative_intensity": 2, "raman_active": false, "kinetic_energy": "Ba 67%, Mn 16%"}, {"frequency_cm-1": 89, "symmetry": "B2u", "relative_intensity": null, "raman_active": false, "kinetic_energy": "Ba 100%"}, {"frequency_cm-1": 107, "symmetry": "E2g", "relative_intensity": null, "raman_active": true, "kinetic_energy": "Sr 97%"}, {"frequency_cm-1": 122, "symmetry": "E1u (⊥ c)", "relative_intensity": 4, "raman_active": false, "kinetic_energy": "Sr 77%"}, {"frequency_cm-1": 125, "symmetry": "B1g", "relative_intensity": null, "raman_active": false, "kinetic_energy": "Sr 96%"}, {"frequency_cm-1": 131, "symmetry": "B1u", "relative_intensity": null, "raman_active": false, "kinetic_energy": "O 100%"}, {"frequency_cm-1": 137, "symmetry": "A2u (∥ c)", "relative_intensity": 5, "raman_active": false, "kinetic_energy": "Sr 74%, O 15%"}, {"frequency_cm-1": 151, "symmetry": "E2u", "relative_intensity": null, "raman_active": false, "kinetic_energy": "Ba 67%, O 29%"}, {"frequency_cm-1": 159, "symmetry": "E1u (⊥ c)", "relative_intensity": 10, "raman_active": false, "kinetic_energy": "Ba 41%, O 37%, Mn 20%"}, {"frequency_cm-1": 170, "symmetry": "E1u (⊥ c)", "relative_intensity": 5, "raman_active": false, "kinetic_energy": "O 83%, Ba 15%"}, {"frequency_cm-1": 212, "symmetry": "A2g", "relative_intensity": null, "raman_active": false, "kinetic_energy": "O 100%"}, {"frequency_cm-1": 230, "symmetry": "E2g", "relative_intensity": null, "raman_active": true, "kinetic_energy": "O 56%, Mn 42%"}, {"frequency_cm-1": 259, "symmetry": "A1u", "relative_intensity": null, "raman_active": false, "kinetic_energy": "O 100%"}, {"frequency_cm-1": 277, "symmetry": "E2u", "relative_intensity": null, "raman_active": false, "kinetic_energy": "Mn 69%, O 30%"}, {"frequency_cm-1": 279, "symmetry": "B1g", "relative_intensity": null, "raman_active": false, "kinetic_energy": "Mn 71%, O 26%"}, {"frequency_cm-1": 301, "symmetry": "B1u", "relative_intensity": null, "raman_active": false, "kinetic_energy": "O 100%"}, {"frequency_cm-1": 320, "symmetry": "B2u", "relative_intensity": null, "raman_active": false, "kinetic_energy": "O 57%, Mn 43%"}, {"frequency_cm-1": 338, "symmetry": "A2u (∥ c)", "relative_intensity": 53, "raman_active": false, "kinetic_energy": "O 59%, Mn 40%"}, {"frequency_cm-1": 344, "symmetry": "E1g", "relative_intensity": null, "raman_active": true, "kinetic_energy": "Mn 94%"}, {"frequency_cm-1": 348, "symmetry": "E2u", "relative_intensity": null, "raman_active": false, "kinetic_energy": "O 92%"}, {"frequency_cm-1": 363, "symmetry": "E1u (⊥ c)", "relative_intensity": 4, "raman_active": false, "kinetic_energy": "O 97%"}, {"frequency_cm-1": 426, "symmetry": "B2u", "relative_intensity": null, "raman_active": false, "kinetic_energy": "O 62%, Mn 37%"}, {"frequency_cm-1": 432, "symmetry": "E1u (⊥ c)", "relative_intensity": 24, "raman_active": false, "kinetic_energy": "O 74%, Mn 25%"}, {"frequency_cm-1": 442, "symmetry": "E2g", "relative_intensity": null, "raman_active": true, "kinetic_energy": "O 71%, Mn 29%"}, {"frequency_cm-1": 445, "symmetry": "A2u (∥ c)", "relative_intensity": 57, "raman_active": false, "kinetic_energy": "O 91%", "motion": "stretches Mn–O"}, {"frequency_cm-1": 449, "symmetry": "A1g", "relative_intensity": null, "raman_active": true, "kinetic_energy": "Mn 92%"}, {"frequency_cm-1": 460, "symmetry": "E1g", "relative_intensity": null, "raman_active": true, "kinetic_energy": "O 94%", "motion": "stretches Mn–O"}, {"frequency_cm-1": 461, "symmetry": "E2u", "relative_intensity": null, "raman_active": false, "kinetic_energy": "O 100%", "motion": "stretches Mn–O"}, {"frequency_cm-1": 535, "symmetry": "E1u (⊥ c)", "relative_intensity": 100, "raman_active": false, "kinetic_energy": "O 79%, Mn 21%", "motion": "stretches Mn–O"}, {"frequency_cm-1": 555, "symmetry": "E2u", "relative_intensity": null, "raman_active": false, "kinetic_energy": "O 99%", "motion": "stretches Mn–O"}, {"frequency_cm-1": 571, "symmetry": "E2g", "relative_intensity": null, "raman_active": true, "kinetic_energy": "O 73%, Mn 27%", "motion": "stretches Mn–O"}, {"frequency_cm-1": 577, "symmetry": "E1u (⊥ c)", "relative_intensity": 14, "raman_active": false, "kinetic_energy": "O 100%", "motion": "stretches Mn–O"}, {"frequency_cm-1": 626, "symmetry": "B1g", "relative_intensity": null, "raman_active": false, "kinetic_energy": "O 74%, Mn 25%", "motion": "stretches Mn–O"}, {"frequency_cm-1": 644, "symmetry": "B2u", "relative_intensity": null, "raman_active": false, "kinetic_energy": "O 89%", "motion": "stretches Mn–O"}, {"frequency_cm-1": 663, "symmetry": "A1g", "relative_intensity": null, "raman_active": true, "kinetic_energy": "O 92%", "motion": "stretches Mn–O"}, {"frequency_cm-1": 701, "symmetry": "A2u (∥ c)", "relative_intensity": 11, "raman_active": false, "kinetic_energy": "O 100%", "motion": "stretches Mn–O"}, {"frequency_cm-1": 771, "symmetry": "B2u", "relative_intensity": null, "raman_active": false, "kinetic_energy": "O 91%", "motion": "stretches Mn–O"}]}, "ground_state": {"method": "r²SCAN+U", "program": "dft", "energy_above_hull_meV_per_atom": 2, "magnetic_order": "antiferromagnetic"}, "notes_on_the_results": {"notes": ["By symmetry, the optical modes are 2A1g + 2E1g + 4E2g, seen in Raman spectra alone; 5A2u + 7E1u, seen in infrared spectra alone; and A1u + A2g + 3B1g + 2B1u + 5B2u + 6E2u, seen in neither.", "The Born charges, as means over directions and each element's atoms, are 3.13 for Ba, 2.53 for Sr, 4.62 for Mn and −2.48 for O. A line's dipole needn't follow from the mean Born charges, since their principal values run from 3.94 to 6.00 for Mn and from −5.44 to −1.17 for O."]}, "run_times": {"this_property": ["r²SCAN+U finite-difference Γ-point phonons with their ground state (20 atoms, 75 k-points, spin-polarised): 5.0 min on 16 vCPUs (Intel Xeon).", "r²SCAN+U single point with Berry-phase polarisation (20 atoms, 144 k-points, spin-polarised): 60 s on 4 vCPUs (Intel Xeon Platinum 8223CL).", "r²SCAN+U single point with Berry-phase polarisation, 10 runs (20 atoms, 144 k-points, spin-polarised): 18 to 48 s each on 16 vCPUs, summing to 5.4 min.", "HSE06 single point (20 atoms, 32 k-points, spin-polarised): 55 s on 16 vCPUs (AMD EPYC).", "HSE06 DFPT permittivity and Born charges with their ground state (20 atoms, 32 k-points, further k-points of its own for the field's response, spin-polarised): 6.1 min on 32 vCPUs (Intel Xeon).", "Together these used 6.3 vCPU-hours."]}}